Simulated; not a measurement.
{"material": "amorphous Ge₆₈Ti₂₂Si₁₀ oxide", "family": "optical oxide films and glasses", "design": {"base": "Ge", "second": "Ti", "second_percent": 22, "third": "Si", "third_percent": 10, "fourth": null, "fourth_percent": 0}, "nominal_atomic_percent": {"Ge": 22.67, "O": 66.67, "Si": 3.33, "Ti": 7.33}, "method": "The learned potential PET-MAD-S 1.6 cooled 6 melts of about 100 atoms (starting temperature 2900 to 3400 K) at 65 to 75 K/ps, with its pressure corrected to DFT's, to 45% of their starting temperature, and then to 300 K in a few ps. r²SCAN+rVV10 then relaxed each glass's atoms and volume at 0 K. Springs kept the hot anions from pairing. So fast a quench leaves more disorder than a real glass has, and the composition may really crystallise or unmix. VASP then calculated the cells in r²SCAN+rVV10 at one k-point, without spin. A cell counts as relaxed if no force is over 0.15 eV/Å. A learned potential proposes how the ions follow a strain or a field, and directions in which it slides are pinned. That can leave one cell's modulus a fifth too high. The moduli are Voigt's averages, an upper bound. Neighbours are counted within 1.32 times the cation's usual distance to its three nearest anions, and their means are over the cations. The mean bond length averages each kind of bond's median. The formation energy is from the elements' crystals and molecules, whose runs had their own cutoff and k-meshes, with no correction. The electrons' responses are plain r²SCAN's. The spectrum is of independent electrons on a finer mesh, with the empty bands raised by HSE06's shift. Tauc's line is fitted where α is 30,000 to 200,000 per cm, and no gap is given where it ends well below the cells' lowest transitions. The index is at 633 nm, from ε∞ in a finite field, with that spectrum's dispersion.", "check_against_measurements": {"summary": "Against measurements on dense films and bulk glasses of oxides and oxynitrides, this method's mean error, and its root-mean-square error in a change, were: density 1% low and 5% (45 cases); Young's modulus 18% low and 21% (29 cases); index 1% high and 3% (34 cases); dielectric constant κ 3% low and 37% (76 cases); Tauc gap 13% low and 23% (31 cases, and 1 with no value). Over amorphous materials of all sorts, they were 1% high and 2% for 50 bond lengths, and 1% high and 13% for 53 coordination numbers. No formation energy or thermal conductivity was compared.", "properties": {"density": {"bar": "met", "least_change_taken_as_resolved": "12%"}, "Young's modulus": {"bar": "missed, with an error in a change of 21% (23% among films), against a bar of 11% and 64% for predicting no change", "least_change_taken_as_resolved": "26%"}, "refractive index": {"bar": "missed, with an error in a change of 4.1% among films, against a bar of 3.5% and 19% for predicting no change", "least_change_taken_as_resolved": "7%"}, "dielectric constant κ": {"bar": "missed, with an error in a change of 37% (45% among films), against a bar of 15% and 90% for predicting no change", "least_change_taken_as_resolved": "57%"}, "Tauc gap": {"bar": "missed, with an error in a change of 23%, against a bar of 9% and 39% for predicting no change", "least_change_taken_as_resolved": "26%"}, "mean bond length": {"bar": "missed, with an error in a change of 2.7% among films, against a bar of 2% and 22% for predicting no change", "least_change_taken_as_resolved": "4%"}, "mean coordination number": {"bar": "missed, with an error in a change of 13% (15% among films), against a bar of 10% and 69% for predicting no change", "least_change_taken_as_resolved": "17%"}}}, "density_g_per_cm3": {"mean": 3.443, "standard_error": 0.081, "cells": 6}, "youngs_modulus_gpa": {"mean": 51.927, "standard_error": 4.379, "cells": 5}, "refractive_index": {"mean": 1.714, "standard_error": 0.023, "cells": 4}, "static_dielectric_constant": {"mean": 7.133, "standard_error": 0.432, "cells": 4}, "tauc_gap_ev": {"mean": 4.901, "standard_error": 0.089, "cells": 4}, "mean_coordination": {"mean": 4.205, "standard_error": 0.035, "cells": 6}, "mean_bond_length_angstrom": {"mean": 1.759, "standard_error": 0.004, "cells": 6}, "formation_energy_ev_per_atom": {"mean": -2.169, "standard_error": 0.008, "cells": 6}, "reuss_lower_bound_on_youngs_modulus_gpa": 46.65, "neighbours": {"Ge": {"O": {"number": 4.088, "median_distance_angstrom": 1.752}}, "O": {"Ge": {"number": 1.39, "median_distance_angstrom": 1.752}, "Si": {"number": 0.202, "median_distance_angstrom": 1.627}, "Ti": {"number": 0.51, "median_distance_angstrom": 1.831}}, "Si": {"O": {"number": 4.05, "median_distance_angstrom": 1.627}}, "Ti": {"O": {"number": 4.636, "median_distance_angstrom": 1.831}}}, "spectrum": {"note": "Near and below the gap it includes the defect states that so fast a quench leaves.", "photon_energy_ev": [3.9, 4.4, 4.9, 5.4, 5.9, 6.4, 6.9, 7.4, 7.9], "epsilon_2": [0.0, 0.001, 0.045, 0.297, 1.027, 1.8, 2.125, 2.241, 2.428]}, "notes_on_the_results": {"remarks": ["Cell 3 gave no elastic constants. They came out unstable, which this method's noise can cause.", "HSE06's highest filled and lowest empty levels at Γ, which may be a defect's, lie 4.44, 5.36, 4.44, 4.86 eV apart in the cells. It puts the six levels on each side of the gap 1.32 eV further apart, on average, than r²SCAN does.", "Tauc's line is fitted to the cells' mean r²SCAN spectrum of independent electrons, raised by that much, where α is 30,000 to 200,000 cm⁻¹. α first reaches 10,000 cm⁻¹ at 5.05 eV and 100,000 cm⁻¹ at 5.75 eV.", "The cells' own indices are 1.771, 1.666, 1.687, 1.732, and those cells' mean density is 3.431 g/cm³."]}, "run_times": ["melt and quench on the learned potential PET-MAD-S 1.6 (with VASP's single points, to correct its pressure), 6 runs (99 to 102 atoms): 7,635 to 11,663 s each on 4 vCPUs (AMD EPYC).", "r²SCAN+rVV10 relaxation in VASP, 6 runs (99 to 102 atoms): 599 to 1,730 s each on 16 vCPUs (AMD EPYC).", "r²SCAN response to a field in VASP, 4 runs (99 to 102 atoms): 1,769 to 3,824 s each on 16 vCPUs (AMD EPYC, Intel Xeon).", "r²SCAN response to a field in VASP (again, by damped steps, as the Born charges had missed their sum rule), 3 runs (99 atoms): 1,818 to 4,972 s each on 16 vCPUs (AMD EPYC, Intel Xeon).", "r²SCAN+rVV10 force constants in VASP, 4 runs (99 to 102 atoms): 1,645 to 2,140 s each on 16 vCPUs (AMD EPYC).", "r²SCAN+rVV10 elastic constants in VASP, 5 runs (99 to 102 atoms): 2,586 to 4,510 s each on 16 vCPUs (AMD EPYC).", "HSE06 levels in VASP, 4 runs (99 to 102 atoms): 329 to 501 s each on 16 vCPUs (AMD EPYC).", "r²SCAN optical spectrum in VASP, 4 runs (99 to 102 atoms): 701 to 1,013 s each on 16 vCPUs (AMD EPYC, Intel Xeon).", "r²SCAN+rVV10 elastic constants in VASP, with no result: 2,559 s on 16 vCPUs (AMD EPYC)."]}